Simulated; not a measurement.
{"formula": "Fe3PdP4", "space_group": "Pm", "property": "orbital make-up of the electronic states", "method": {"name": "r²SCAN, with Löwdin's projections of the states", "program": "our DFT code", "known_error": "In our tests on 61 crystals, our DFT code and VASP agreed within 0.05 eV on a centre and 1 point on a share nine times in ten, but another choice of orbitals often changes a share by 10 to 60% of itself, and typically moves a centre by 0.1 eV, or by 0.3 for an early metal's d and 0.7 for a metal's p."}, "notes": ["Our DFT code projects the states on free atoms' orbitals, made orthogonal by Löwdin's method, and our own script averages over energy, so counts and shares are approximate.", "A shell's centre is the mean energy of the middle 80% of its filled states, over all its element's atoms, and its marks are the means around their 10% and 90% points. Its count includes its share of the bonds, so a formally empty shell has one too.", "Energies are from the Fermi level, and states are counted down to −12 eV, or −17 for P 3p. A shell may have gaps between its marks, so its centre is a mean and needn't be a level. Weight in a distant band can pull a mark far out, and the centre too.", "Densities of states are of both spins, and are converged to about 5%, except beside narrow peaks and in dips. Those at the Fermi level are averaged over about 0.1 eV, so beside a steep edge they take in its tail.", "The rest of the states lies in shells that aren't named, such as most elements' outer s, or in no orbital, as between the atoms. Most metals' empty p shells aren't projected on, so their neighbours' counts and shares take in part of that weight.", "The remaining notes are on the crystal's structure and ground state.", "r²SCAN puts the magnetic metals Cr, Fe and Co too low in energy beside many of their compounds, so one that has been made can seem unstable, most of all where that element is among its competing phases.", "r²SCAN can give a metal moments that are too large, or that the real one lacks, and can choose the wrong order."], "caution": "The crystal's structure or ground state is in some doubt; see the notes after the results.", "structure": {"cell": {"a": 5.165, "b": 3.283, "c": 5.719, "beta": 91.09}, "sites": [["Fe", "1a", 0, 0, 0], ["Fe", "1a", 0.4955, 0, 0.9188], ["Fe", "1b", 0.4994, 0.5, 0.5213], ["Pd", "1b", 0.9986, 0.5, 0.4077], ["P", "1a", 0.3357, 0, 0.2846], ["P", "1a", 0.7795, 0, 0.6512], ["P", "1b", 0.2123, 0.5, 0.8046], ["P", "1b", 0.6717, 0.5, 0.1261]], "relaxed_in": "r²SCAN", "starting_structure": "a guess, made by putting other elements into another crystal's structure, and relaxing or resizing it with learned potentials"}, "values": {"filled_shells": {"Fe 3d": {"electrons_per_atom": 7.1, "centre_eV": -2.27, "lower_mark_eV": -5.2, "upper_mark_eV": -0.7}, "Pd 4d": {"electrons_per_atom": 9.0, "centre_eV": -4.8, "lower_mark_eV": -7.1, "upper_mark_eV": -2.2}, "P 3p": {"electrons_per_atom": 3.5, "centre_eV": -5.2, "lower_mark_eV": -8.5, "upper_mark_eV": -2.3}}, "states_at_the_fermi_level_per_eV_per_atom": 0.17, "mean_states_per_eV_per_atom_in_ranges_from_the_fermi_level": {"−1.5 to 0 eV": 0.77, "−0.3 to 0 eV": 0.21, "0 to 0.3 eV": 0.19, "0 to 1.5 eV": 0.52}, "shares_at_the_fermi_level_percent": {"Fe 3d": 62, "P 3p": 25, "Pd 4d": 5, "the rest": 8}, "states_at_the_fermi_level_per_eV_per_atom_of_its_element": {"Fe 3d": 0.28, "Pd 4d": 0.07, "P 3p": 0.083}}, "ground_state": {"method": "r²SCAN", "program": "our DFT code", "energy_above_hull_meV_per_atom": 107, "magnetic_order": "ferromagnetic", "kind_of_order_is_decided_in_this_method": false}, "notes_on_the_results": {"notes": ["Within 1.5 eV of the Fermi level the density of states, per eV and atom and averaged over about 0.1 eV, is highest (1.23) at −0.75 eV. It stays above half of that from −2.73 to −0.53 eV, which reaches beyond those 1.5 eV. Within 1.5 eV of the Fermi level it is lowest (0.16) at +0.10 eV.", "The remaining notes are on the crystal's structure and ground state.", "The magnetic order is undecided, since the lowest states are too close to rank with confidence."]}, "run_times": {"this_property": ["Our DFT code, r²SCAN single point with density of states (8 atoms, 462 k-points, 3,120-point k-mesh for the density of states, spin-polarised): 2.0 min on 16 vCPUs (AMD EPYC)."]}}